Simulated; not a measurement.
{"formula": "BaMg4In8", "space_group": "I4/mmm", "property": "phonon-limited electrical resistivity", "method": {"name": "Harmonic phonons and their coupling to the electrons by linear response in r²SCAN, without spin–orbit coupling, and then the Boltzmann equation, whose result our own script scales to the converged plasma energy", "program": "dft", "known_error": "In our tests it gave 0.35 to 1.6 times the measured resistivities of 37 compounds, and typically 0.85 times."}, "notes": ["The mesh of phonons stands for a supercell 13 Å wide. The electrons' smearing of 0.4 eV, with which the phonons were calculated, can hide a weak charge-density wave. For the sums over the Fermi surface, the phonons and their coupling were interpolated onto a much denser mesh.", "The resistivity that is given without an axis is the inverse of the conductivity's mean over directions, the mean free path is a mean too, and the plasma energy a root mean square.", "In our tests on 20 superconductors, λ in r²SCAN was typically 1.5 times the value inferred from experiment."], "caution": "Some of these results are doubtful; see the notes after them.", "structure": {"cell": {"a": 10.334, "c": 6.255}, "sites": [["Ba", "2a", 0, 0, 0], ["Mg", "8f", 0.25, 0.25, 0.25], ["In", "8i", 0.3489, 0, 0], ["In", "8j", 0.2771, 0.5, 0]], "relaxed_in": "r²SCAN", "starting_structure": "a calculated one from the Alexandria database"}, "values": {"resistivity_300K_microohm_cm": 19, "resistivity_by_axis_300K_microohm_cm": {"a": 19, "c": 19}, "resistivity_rise_300K_percent_per_K": 0.34, "resistivity_77K_microohm_cm": 4.1, "resistivity_of_8nm_wire_along_best_of_three_axes_300K_microohm_cm": 33, "current_weighted_mean_free_path_300K_nm": 7.9, "drude_lifetime_300K_fs": 7.4, "electronic_thermal_conductivity_by_wiedemann_franz_300K_W_per_m_K": 38, "plasma_energy_eV": 5.9, "plasma_energy_by_axis_eV": {"a": 5.8, "c": 6.0}, "root_mean_square_fermi_speed_1e6_m_per_s": 0.95, "states_of_both_spins_at_fermi_level_per_eV_per_atom": 0.38, "electron_phonon_coupling_lambda": 0.59, "transport_electron_phonon_coupling": 0.56, "phonon_energy_below_which_half_of_the_transport_coupling_lies_meV": 7.3, "phonon_energy_below_which_half_of_the_resistivity_at_77K_lies_meV": 6.9}, "ground_state": {"method": "r²SCAN", "program": "dft", "energy_above_hull_meV_per_atom": 37, "magnetic_order": "none"}, "notes_on_the_results": {"notes": ["In μΩ cm, the resistivity is 1207 times the transport coupling, λ_tr, over the square of the plasma energy in eV, times 0.99 for how fully 300 K excites the phonons, and times 0.99 for the rest: the current favours the states that scatter least, and the bands change within kT of the Fermi level. The rise with temperature and the value at 77 K are by Ziman's formula, which at 77 K lay 10 to 80% above the full Boltzmann equation in our tests.", "The wire is a square one along c, the best of three directions at right angles, whose walls scatter every electron diffusely. Wires in other directions may differ: in our two tests on cubic metals, they gave up to 7% more in NiAl, and about twice as much in ReO₃.", "The mean free path isn't scaled to the converged plasma energy, and its convergence with the mesh for the Fermi surface wasn't checked. With an eighth of the points on the mesh for the Fermi surface, the resistivity comes out within 1%, and the wire's differs by 2%. The full mesh's density of states is within 3% of the converged one. The phonons' own mesh wasn't refined."]}, "run_times": {"this_property": ["r²SCAN single point, 2 runs (13 atoms): 5 s (32 k-points) and 25 s (256 k-points) on 4 vCPUs.", "r²SCAN relaxation, 2 runs (13 atoms): 16 s (256 k-points, 5 steps) and 36 s (108 k-points, 6 steps) on 16 vCPUs (Intel Xeon).", "r²SCAN DFPT electron–phonon coupling with its ground state, Boltzmann resistivity and Eliashberg equations (13 atoms, 6×6×6 k-mesh, 2×2×2 q-mesh, 14×14×14 fine k- and q-mesh): 28 min on 60 vCPUs (Intel Xeon).", "Together these used 28 vCPU-hours."]}}